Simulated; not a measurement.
{"formula": "La10Ge4N3", "space_group": "I4/mmm", "property": "electric field gradients and quadrupole couplings", "method": {"name": "r²SCAN", "program": "dft", "known_error": "In our tests on 74 crystals, 83 quadrupole couplings of various elements lay typically 10% from the measured ones, and within 25% four times in five, though small ones can be far off."}, "notes": ["The gradients are for atoms at rest. Vzz is the tensor's principal value of largest size. A coupling is the size of eQVzz/h, for the isotope's tabulated quadrupole moment Q (Stone, IAEA, INDC(NDS)-0833, 2021). A site's number counts its element's sites in the structure's order."], "caution": "Some of these results are doubtful; see the notes after them.", "structure": {"cell": {"a": 5, "c": 35.714}, "sites": [["La", "4c", 0, 0.5, 0], ["La", "4e", 0, 0, 0.0698], ["La", "4e", 0, 0, 0.2156], ["La", "8g", 0, 0.5, 0.14], ["Ge", "4e", 0, 0, 0.3027], ["Ge", "4e", 0, 0, 0.4312], ["N", "2a", 0, 0, 0], ["N", "4e", 0, 0, 0.1451]], "relaxed_in": "r²SCAN", "starting_structure": "a calculated one from the Alexandria database"}, "values": {"sites": {"La1": {"Vzz_1e21_V_per_m2": -30.8, "asymmetry": 0.03, "isotope": "139La", "quadrupole_coupling_size_MHz": 153, "highest_NQR_line_MHz": 32.8}, "La2": {"Vzz_1e21_V_per_m2": -23.6, "asymmetry": 0.0, "isotope": "139La", "quadrupole_coupling_size_MHz": 117, "highest_NQR_line_MHz": 25.1}, "La3": {"Vzz_1e21_V_per_m2": -19.3, "asymmetry": 0.0, "isotope": "139La", "quadrupole_coupling_size_MHz": 96.4, "highest_NQR_line_MHz": 20.7}, "La4": {"Vzz_1e21_V_per_m2": -27.8, "asymmetry": 0.09, "isotope": "139La", "quadrupole_coupling_size_MHz": 138, "highest_NQR_line_MHz": 29.6}, "Ge1": {"Vzz_1e21_V_per_m2": -4.96, "asymmetry": 0.0, "isotope": "73Ge", "quadrupole_coupling_size_MHz": 23.5, "highest_NQR_line_MHz": 3.92}, "Ge2": {"Vzz_1e21_V_per_m2": -1.44, "asymmetry": 0.0, "isotope": "73Ge", "quadrupole_coupling_size_MHz": 6.84, "highest_NQR_line_MHz": 1.14}, "N1": {"Vzz_1e21_V_per_m2": 0.2, "asymmetry": 0.0, "Vzz_axis": "along c (towards a neighbouring La)", "isotope": "14N", "quadrupole_coupling_size_MHz": 0.097, "highest_NQR_line_MHz": 0.073}, "N2": {"Vzz_1e21_V_per_m2": 1.41, "asymmetry": 0.0, "Vzz_axis": "along c (towards a neighbouring La)", "isotope": "14N", "quadrupole_coupling_size_MHz": 0.695, "highest_NQR_line_MHz": 0.521}}}, "ground_state": {"method": "r²SCAN", "program": "dft", "energy_above_hull_meV_per_atom": 43, "magnetic_order": "none"}, "notes_on_the_results": {"notes": ["At N1, a coarser mesh of k-points changes the gradient by 6%.", "By Löwdin's projections, N1's p orbital along the axis of Vzz holds 1.35 electrons, and the two across it 1.36 each on average; N2's p orbital along the axis of Vzz holds 1.34 electrons, and the two across it 1.37 each on average. These counts move charge from anions to cations, so they compare only between sites with like neighbours, and to about 0.03 electron. In our tests an imbalance of under 0.2 electron followed the gradient poorly.", "At La1, La2, La3, La4, Ge1 and Ge2, a coarser mesh of k-points may change the gradient by up to a quarter, or by 0.04 × 10²¹ V/m² where it is small."]}, "run_times": {"this_property": ["r²SCAN single point with electric field gradients (17 atoms, 484 k-points): 28 s on 16 vCPUs (AMD EPYC).", "r²SCAN single point with electric field gradients (17 atoms, 200 k-points): 42 s on 4 vCPUs (AMD EPYC).", "r²SCAN single point (17 atoms, 200 k-points): 64 s on 4 vCPUs (AMD EPYC).", "Together these used 15 vCPU-minutes."]}}